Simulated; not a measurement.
{"formula": "Ca3Au5Zn6", "space_group": "Pmmn", "property": "Mössbauer parameters", "of": {"nucleus": "197Au"}, "method": {"name": "r²SCAN", "program": "dft", "known_error": "Those of linear gold(I) were 11 to 38% too small, and those of square-planar gold(III) up to 1.9 mm/s off, most of all where the measured one is near zero."}, "notes": ["Spin–orbit coupling is left out, which can move the gradients at and beside Au. In our tests it moved some heavy elements' by next to nothing, and Bi's in Bi₂Se₃ by over half.", "The line was fitted to shifts from −1.47 to +2.45 mm/s, so one outside that range may be further off."], "caution": "Some of these results are doubtful; see the notes after them.", "structure": {"origin_choice": 2, "cell": {"a": 4.391, "b": 12.919, "c": 9.491}, "sites": [["Ca", "2a", 0.25, 0.25, 0.2451], ["Ca", "4e", 0.25, 0.56, 0.2486], ["Au", "2a", 0.25, 0.25, 0.7037], ["Au", "4e", 0.25, 0.1313, 0.9644], ["Au", "4e", 0.25, 0.5881, 0.6332], ["Zn", "2b", 0.25, 0.75, 0.0422], ["Zn", "2b", 0.25, 0.75, 0.4664], ["Zn", "4e", 0.25, 0.1006, 0.5166], ["Zn", "4e", 0.25, 0.5697, 0.9084]], "relaxed_in": "r²SCAN", "starting_structure": "a calculated one from the Alexandria database"}, "values": {"sites": {"Au1": {"isomer_shift_mm_per_s": null, "quadrupole_splitting_mm_per_s": null}, "Au2": {"isomer_shift_mm_per_s": null, "quadrupole_splitting_mm_per_s": 2.26, "Vzz_1e21_V_per_m2": 20.2, "asymmetry": 0.59, "Vzz_axis": "at 72° to its shortest bond (to Zn)"}, "Au3": {"isomer_shift_mm_per_s": null, "quadrupole_splitting_mm_per_s": -1.62, "Vzz_1e21_V_per_m2": -14.5, "asymmetry": 0.58, "Vzz_axis": "at 22° to its shortest bond (to Zn)"}}}, "ground_state": {"method": "r²SCAN", "program": "dft", "energy_above_hull_meV_per_atom": 0, "magnetic_order": "none"}, "notes_on_the_results": {"notes": ["The parameters are for atoms at rest. Velocities are for the γ ray of 77.3 keV. The splitting has the sign of eQVzz, for the ground level's tabulated quadrupole moment Q of +547 mb (Stone, IAEA, INDC(NDS)-0833, 2021). A site's number counts its element's sites in the structure's order.", "At Au1 the isomer shift comes out as +3.76 mm/s.", "At Au1 the quadrupole splitting comes out as 0.58 mm/s in size. That isn't given as a value, since a coarser mesh of k-points changes it by 0.17 mm/s.", "At Au2 the isomer shift comes out as +4.52 mm/s.", "At Au3 the isomer shift comes out as +5.25 mm/s.", "At Au3, a coarser mesh of k-points changes the quadrupole splitting by 0.09 mm/s.", "By Löwdin's projections in the DFT code, Au2's d orbitals hold 9.74 electrons, and dxy + dx²−y² − (dxz + dyz)/2 − dz² is 0.00, with z along the axis of Vzz; Au3's d orbitals hold 9.74 electrons, and dxy + dx²−y² − (dxz + dyz)/2 − dz² is +0.01, with z along the axis of Vzz. These counts move charge from anions to cations, so they compare only between sites with like neighbours, and to about 0.03 electron. A positive imbalance makes Vzz more positive, but uneven p orbitals, which aren't counted, often outweigh it.", "The isomer shift is against a source in Pt, from the density at the nucleus by a straight line that is fitted to the measured shifts of 12 sites. It misses those by nearly a fifth of their range, so the shift isn't given as a value."]}, "run_times": {"this_property": ["r²SCAN single point with electric field gradients (28 atoms, 192 k-points): 4.2 min on 4 vCPUs (Intel Xeon).", "r²SCAN single point with electric field gradients on a coarser k-mesh as a check (28 atoms, 120 k-points): 61 s on 4 vCPUs (Intel Xeon).", "r²SCAN single point (28 atoms, 162 k-points): 1.7 min on 16 vCPUs (Intel Xeon).", "Together these used 48 vCPU-minutes."]}}